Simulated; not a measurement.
{"property": "binding of a point defect to a dislocation", "host": "SiC", "host_structure": "4H", "dislocation": "basal 30° Shockley partial", "burgers_vector": "1/3⟨1-100⟩, 1.78 Å long", "line": "⟨11-20⟩", "glide_plane": "(0001)", "core": "Si core", "form": "glide set, with its core atoms paired along the line", "defect": "Nb in place of Si", "series": ["Substitutes for Si, and its vacancy, at the basal 30° Shockley partial (Si core) in 4H-SiC, by defect", "Nb in place of Si at the dislocations of 4H-SiC, by dislocation"], "definition": "The defect's energy in the perfect crystal less that at its best place found at the core, each over the same cell without it, so that a positive value means attraction. The defect is defined by the atoms added and removed, and may take any shape. The main value has the Fermi level at the middle of each method's own gap, and on each side the charge that HSE06 makes stable there, among those found. The cores' own bands keep their filling.", "cell": "A periodic cell of 896 atoms, 12.3 Å long along the line, has two straight dislocations of opposite sign, joined by a ribbon of single Shockley stacking fault. Each lies 17 Å from the nearest other, and the cell was strained to cancel its mean stress, except along the line. The two cores are chemically unlike. One dislocation takes the defect.", "method": "Plane-wave PAW DFT in our DFT code, at 0 K, with no vibrations or spin–orbit coupling. Every run has a cutoff of 330 eV (the middle of its fade, and below the program's default for many elements) and Gaussian smearing of 0.01 eV. r²SCAN relaxed the structures, at its own lattice. The values in HSE06 and a dielectric-dependent r²SCAN hybrid (15.1% exact exchange, which is 1/ε∞ in r²SCAN) are single points on those. Each supercell's energy follows our DFT code's search for lower electronic states, magnetic ones included. The reference is a perfect supercell of 896 atoms with the same length along the line. Forces are under 0.02 eV/Å, at the k-point (¼, ¼, ¼). Charged cells have Kumagai and Oba's correction, with r²SCAN's static permittivity (a mean of 10.0), and the two cells are aligned by the potential at the atoms farthest from the cores. A charge counts only where our own test finds its carriers bound to the defect, and not spread through the cell or along a core. A carrier that only a hybrid's own relaxation would trap is missed.", "search": "At the core the learned potential PET-MAD made 62 relaxations, from unlike sites and from random leaps. At each charge of the main search another learned potential relaxed 40 starts. DFT relaxed 13 structures: the lowest of those and some sites picked for their strain or bonding, and at other charges its own lowest. The perfect crystal was searched likewise, with 6 in DFT.", "known_errors": "This kind of calculation missed its small check against measurements. In Si, r²SCAN binds neutral O 44% and neutral B 90% more strongly than measured, and neutral Au 53% more weakly, though measurements average over sites. A weaker check of sites, mostly against images of nitride alloys, passed with 9 of 10: in eight cases in GaN, AlN and diamond (four from one experiment) r²SCAN puts the solute on the observed side of the core, as its size alone would, and in GaN it picks the dislocation that gathers more Al, but not the one that gathers more Mg. Binding energies in other hosts, and the charge levels, are unchecked. In 15 repeats, a cell with 1.8 times the atoms changed r²SCAN's binding by 0.025 eV (3%) on average, and by up to 0.08 eV (20%) for a charged dopant in GaAs. In 5, a longer line changed it by 0.016 eV (1%) on average. In 29 random cases, two searches from different seeds, one twice as wide and neither with exchanges of atoms, gave main values within 0.05 eV in 25. For a vacancy and an interstitial in SiC they differed by 0.6 and 0.7 eV (19 and 66%). In 6 cases the energy at some charge differed by over 0.1 eV, so the other charges and the levels are less sure. On 67 bindings in 14 semiconductors, r²SCAN in VASP differed by 0.024 eV (2%) on average, and at most by 0.18 eV (43%), for Cu in InP. That leaves out five in which VASP ended in another spin state, and those in which it gave no value. In 58 tests of r²SCAN, PBEsol and RPBE on small cells, these settings gave forces within 0.5% of those at 600 eV with the default cores.", "charge": {"at_the_core": 1, "in_the_perfect_crystal": 1}, "binding_energy_eV": {"r²SCAN": 0.78, "HSE06": 0.75, "dielectric-dependent r²SCAN hybrid": 0.78}, "agreement": "All find attraction. They span 0.03 eV, or 4% of their mean size.", "by_charge": {"+1": {"r²SCAN at the core": "4 C at 2.03–2.08 Å, 0.0 μB", "r²SCAN in the perfect crystal": "4 C at 2.02–2.04 Å, 0.0 μB", "binding_eV": {"r²SCAN": 0.78, "HSE06": 0.75}}, "0": {"r²SCAN at the core": "4 C at 2.08–2.11 Å, 1.0 μB", "r²SCAN in the perfect crystal": "4 C at 2.04–2.12 Å, 1.0 μB", "binding_eV": {"r²SCAN": 1.14, "HSE06": 1.12}}, "−1": {"r²SCAN at the core": "4 C at 2.10–2.18 Å, 2.0 μB", "r²SCAN in the perfect crystal": "4 C at 2.09–2.22 Å, 2.0 μB", "binding_eV": {"r²SCAN": 1.12, "HSE06": 1.11}}}, "charge_levels": {"about": "Transitions between the charges that count, in eV above the perfect crystal's valence edge, so with no shallow, hydrogen-like ones. HSE06 has only the charges that r²SCAN makes stable in or near its gap, at the core or in the crystal. The core's are given only within the window in which the clean core stays neutral, as judged by the clean array's bands and by opening a bond to trap two carriers.", "r²SCAN": {"crystal's_gap": 2.61, "in_the_perfect_crystal": {"+1/0": 1.78, "0/−1": 2.43}, "window": [0.44, 2.44], "at_the_core": {"+1/0": 1.42}, "binding_eV_with_the_Fermi_level_at_the_window's_ends": [0.78, 1.12]}, "HSE06": {"crystal's_gap": 3.14, "in_the_perfect_crystal": {"+1/0": 2.09, "0/−1": 2.82}, "window": [0.72, 2.96], "at_the_core": {"+1/0": 1.72, "0/−1": 2.84}, "binding_eV_with_the_Fermi_level_at_the_window's_ends": [0.75, 1.11]}}, "by_place": {"about": "r²SCAN's binding at each unlike place that it relaxed, with the charge 0 there and in the perfect crystal. The crystal has hexagonal and cubic sites, and the reference is the lower, so a place of the other sort includes their difference.", "columns": ["x from the core's middle (Å)", "y", "the clean site's volume (% over the crystal's)", "nearest atoms", "binding (eV)"], "rows": [[1.4, -2.4, 4.3, "4 C at 2.08–2.11 Å", 1.14], [1.4, -2.4, 3.8, "4 C at 2.06–2.12 Å", 1.04], [-1.3, -2.3, 2.4, "4 C at 2.03–2.15 Å", 0.93], [-1.3, -2.3, 3.3, "4 C at 2.05–2.14 Å", 0.91], [11.6, 7.6, -0.7, "4 C at 2.04–2.12 Å", 0.08, "between the dislocations"], [0.0, 0.3, 11.6, "3 C at 1.99–2.07 Å", 0.05], [0.8, 2.8, -4.7, "4 C at 2.03–2.09 Å", -0.04]]}, "structures_in_r²SCAN": {"about": "Of the main states. Atoms are given in Å from the guest, with z along the line, and at the core y normal to (0001). The crystal's nearest neighbours are 1.89 Å apart. A Löwdin charge depends on its basis, and suits only a comparison of the two places.", "clean_core": {"period_ang": 6.16, "in_6.16_ang_of_line": {"rings_of_3_4_5_or_7_atoms": {"5": 3}, "atoms_without_their_four_usual_neighbours": {"Si bonded to 3 C and 1 Si": 2}}, "shortest_and_longest_bonds_ang": {"Si–C": [1.83, 1.99], "Si–Si": [2.36, 2.36]}, "least_and_greatest_bond_angle_deg": [91, 124]}, "at_the_core": {"ang_from_the_core's_middle": 2.7, "side": "away from the extra half-plane (stretched)", "clean_site's_Voronoi_volume_percent_over_the_crystal's": 4.3, "clean_site's_neighbours": {"C": 4}, "electron's_potential_energy_at_the_clean_site_over_the_far_atoms'_eV": -0.22, "nearest_atoms": "4 C at 2.03–2.08 Å", "ang_off_its_site": 0.07, "host_atoms_that_moved_over_0.3_bonds": 0, "Lowdin_charge_e": 1.24, "moment_added_to_the_cell_muB": 0.0, "charge_correction_eV": 0.08, "atoms": ["Nb 0.00 0.00 0.00", "C 1.02 -0.65 -1.63", "C 0.22 2.00 0.34", "C 1.06 -0.63 1.64", "C -1.96 -0.59 -0.40", "Si -2.82 0.06 1.11", "Si 1.16 2.56 -1.23", "Si 0.94 -2.52 1.49", "C -0.01 -3.08 -0.11", "Si 0.10 0.05 3.11", "Si -1.84 -2.50 -0.27", "Si 0.06 0.03 -3.13", "Si 0.93 -2.55 -1.64", "Si 2.82 0.01 -1.46", "Si -1.40 2.77 0.94", "C -1.75 -0.52 2.71", "Si 2.84 0.01 1.65", "C 0.29 1.89 -2.76"]}, "in_the_perfect_crystal": {"nearest_atoms": "4 C at 2.02–2.04 Å", "ang_off_its_site": 0.07, "host_atoms_that_moved_over_0.3_bonds": 0, "Lowdin_charge_e": 1.23, "moment_added_to_the_cell_muB": 0.0, "charge_correction_eV": 0.08, "atoms": ["Nb 0.00 0.00 0.00", "C 0.97 -0.60 1.67", "C 0.97 -0.60 -1.67", "C -1.93 -0.60 0.00", "C 0.00 2.04 0.00", "C 0.00 -3.04 0.00", "Si 0.91 -2.49 -1.57", "Si 0.91 -2.49 1.57", "Si -1.82 -2.49 0.00", "Si -0.01 0.07 -3.13", "Si -0.01 0.07 3.13", "Si -2.71 0.07 1.57", "Si -2.71 0.07 -1.57", "Si 2.72 0.07 1.56", "Si 2.72 0.07 -1.56", "Si -0.90 2.61 1.56", "Si -0.90 2.61 -1.56", "Si 1.81 2.61 0.00"]}}, "run_times": ["r²SCAN relaxation of the host alone in the dipole's cell, with a search for lower electronic states, in our DFT code (896 atoms): 552 s on 32 vCPUs (AMD EPYC).", "a search of a defect's sites and shapes, with the learned potential PET-MAD, 2 runs (896 atoms): 273 to 344 s each on 16 vCPUs (AMD EPYC).", "r²SCAN relaxation of the defect in the dipole's cell, with a search for lower electronic states, in our DFT code, 13 runs (896 atoms): 43 to 286 s each on one H100.", "relaxations with a learned potential, and not DFT, 6 runs (896 atoms): 8 to 15 s each on one shared H100.", "HSE06 single point of the defect in the dipole's cell, with a search for lower electronic states, in our DFT code, 3 runs (896 atoms): 72 to 138 s each on one H100.", "HSE06 single point of the host alone in the dipole's cell, with a search for lower electronic states, in our DFT code (896 atoms): 57 s on one H200.", "r²SCAN relaxation of carriers that the clean core traps, in the dipole's cell, with a search for lower electronic states, in our DFT code, 2 runs (896 atoms): 548 to 551 s each on 32 vCPUs (AMD EPYC).", "HSE06 single point of carriers that the clean core traps, in the dipole's cell, with a search for lower electronic states, in our DFT code (896 atoms): 56 s on one H200.", "dielectric-dependent r²SCAN hybrid single point of the defect in the dipole's cell, with a search for lower electronic states, in our DFT code (896 atoms): 90 s on one H100.", "dielectric-dependent r²SCAN hybrid single point of the host alone in the dipole's cell, with a search for lower electronic states, in our DFT code (896 atoms): 78 s on one H200.", "r²SCAN relaxation of the host alone in the perfect supercell, with a search for lower electronic states, in our DFT code (896 atoms): 455 s on 32 vCPUs (AMD EPYC).", "r²SCAN relaxation of the defect in the perfect supercell, with a search for lower electronic states, in our DFT code, 6 runs (896 atoms): 40 to 255 s each on one H100.", "HSE06 single point of the defect in the perfect supercell, with a search for lower electronic states, in our DFT code, 3 runs (896 atoms): 67 to 136 s each on one H100.", "HSE06 single point of the host alone in the perfect supercell, with a search for lower electronic states, in our DFT code (896 atoms): 61 s on one H200.", "dielectric-dependent r²SCAN hybrid single point of the defect in the perfect supercell, with a search for lower electronic states, in our DFT code (896 atoms): 91 s on one H100.", "dielectric-dependent r²SCAN hybrid single point of the host alone in the perfect supercell, with a search for lower electronic states, in our DFT code (896 atoms): 88 s on one H100."]}